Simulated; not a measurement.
{"material": "amorphous Al₃O₃N", "defect": "C in place of Al", "method": "These results are calculated by density functional theory, in the hybrid HSE06 unless a key names another functional. The film is modelled by 6 periodic cells, with no surface, which were chosen from 12 for a low energy and a wide gap. First the learned potential PET-MAD-S 1.6 quenched them from the melt at about 60 K/ps, with springs to keep hot anions from pairing. r²SCAN then aged each by keeping whichever of over 100 local disturbances lowered it, and r²SCAN+rVV10 relaxed it to zero stress. Plain r²SCAN then relaxed its atoms once more. Each site is a random Al atom of a cell. The film only relaxes about the defect, and isn't melted or annealed with it, so an impurity that was there during growth may be bonded otherwise. Our plane-wave PAW DFT code relaxed each charge at fixed volume and spin, first in r²SCAN (500 eV) from distorted starts and from the neighbouring charges' structures, and then in HSE06 (450 eV) from the best of those, at the k-point (¼, ¼, ¼), with Γ too for the band edges. Spin–orbit coupling and zero-point motion are left out. Charged cells have Kumagai and Oba's correction, and vertical levels that of Gake et al., both in our own code, with the film's dielectric constants from perturbation theory in r²SCAN, at Γ in one to three of its cells.", "known_error": "In our tests, mostly on vacancies, H and main-group guests in oxides and nitrides, a site's thermodynamic level in HSE06 moved by 0.05 eV in VASP at the same structures (root mean square), by 0.2 in a cell four times as large, and by 0.2 with 60% more starts, which moved a mean of six sites by 0.1. Most hardly moved, and a few by 1 eV or more. Those starts moved HSE06's vertical levels by 0.4 eV, and formation energies in both HSE06 and r²SCAN by 0.2, apart from two sites in Si₃N₄. Where we compared them, HSE06's gaps of such cells lay from about 1.5 eV under measured ones (SiO₂ and AlN) to about 1 over (Nb₂O₅), so whether a level near an edge is in a real film's gap isn't settled.", "check_against_measurements": "We found no measured level of an identified defect in an amorphous nitride. In HSE06, eleven vertical levels in amorphous oxides were 0.9 eV from measured absorption, photoemission and detrapping energies (root mean square), which misses our bar of 0.6, though an absorption also has the attraction that these leave out. The error in a change was 1.2 eV, against 2.1 for predicting none. HSE06's thermodynamic levels in two silicate glasses failed against redox potentials in melts: under 80% of pairs were in order, and changes were worse than predicting none. A melt compensates each charge and these cells don't, and the errors follow the defect's charge, by about 1 eV for each unit.", "definitions": "A level is the Fermi level at which two relaxed charges are equal in energy, whatever barrier lies between them. A vertical level keeps the atoms of its first charge, and has no attraction between electron and hole. Each method's edges are its own highest filled and lowest empty levels of the same cell with nothing added. They can be tail states, and they and the film's own traps can lie on the miscoordinated atoms that a fast quench leaves. U is the level at which a charge gains an electron less that at which it loses one. It is given only at sites where every carrier is on or beside the defect, and the spin on the C changes in both steps with no bond between anions made or broken, so its mean needn't be the difference of the mean levels. A carrier counts as spread if under about half of it lies in a sphere of 15 atoms' volume. So small a cell can't hold a shallow, hydrogen-like state. A state with no unpaired electron is spin-restricted. Each method has its own state of each charge, which is the lowest that it found, except that one with a spread carrier has to be 0.7 eV lower to count, and one with a carrier trapped elsewhere 0.5 eV. Charges that weren't tried can be lower, as the film itself can trap further carriers. A bond is any contact within 0.45 Å of the covalent radii's sum that no third atom bridges at over 80°. Formation energies have the Fermi level at the method's own valence edge, and exchange atoms with graphite and fcc Al. They leave out what the glass itself gained, where undoing the defect shows a gain. If the C held all the change, its formal valence would be the charge plus 3. An atom's spin or share is that in its Voronoi cell.", "charges_tried": ["+1", "0", "−1"], "site": "5 of 6", "place_angstrom": [7.06, 2.81, 0.68], "bonds_of_the_Al_that_was_there_in_r2scan": "O at 1.78, O at 1.79, N at 1.83, O at 1.85 Å", "the_host_cells_atoms_by_number_of_bonds_in_r2scan": {"Al": {"4": 36, "5": 11, "6": 1}, "N": {"3": 1, "4": 15}, "O": {"2": 4, "3": 42, "4": 2}}, "structure_before_relaxing_made_from_the_r2scan_host": {"lattice_angstrom": [[10.747, 0.063, -0.013], [0.063, 10.607, -0.083], [-0.013, -0.084, 10.771]], "positions_angstrom": {"Al1": [4.97, 9.15, 8.51], "Al2": [4.66, 8.44, 1.82], "Al3": [0.0, 4.82, 3.97], "Al4": [1.04, 0.52, 3.96], "Al5": [10.38, 3.43, 6.96], "Al6": [1.44, 8.41, 1.84], "Al7": [4.09, 1.99, 5.47], "Al8": [0.85, 1.63, 9.69], "Al9": [5.42, 4.84, 6.06], "Al10": [10.29, 10.41, 0.1], "Al11": [6.52, 3.32, 3.67], "Al12": [8.09, 8.86, 5.52], "Al13": [4.03, 7.39, 6.82], "Al14": [5.73, 10.06, 4.16], "Al15": [8.5, 2.11, 8.92], "Al16": [7.48, 10.3, 1.66], "Al17": [2.21, 3.86, 5.64], "Al18": [1.38, 2.98, 1.75], "Al19": [2.85, 3.93, 10.62], "Al20": [6.45, 6.98, 9.17], "Al21": [5.55, 5.58, 1.44], "Al22": [3.93, 1.57, 8.52], "Al23": [3.11, 9.58, 5.5], "Al24": [1.36, 7.62, 8.22], "Al25": [2.93, 4.55, 7.99], "Al26": [8.13, 5.8, 4.82], "Al27": [8.09, 5.38, 10.43], "Al28": [6.74, 0.98, 6.61], "Al29": [8.04, 4.92, 7.69], "Al30": [2.77, 5.56, 2.85], "Al31": [5.24, 0.34, 0.28], "Al32": [8.39, 7.1, 2.32], "Al33": [9.85, 7.68, 10.35], "Al34": [8.19, 9.63, 8.49], "Al35": [1.31, 1.1, 6.67], "Al36": [2.24, 10.04, 9.14], "Al37": [3.59, 6.93, 9.96], "Al38": [9.07, 2.25, 4.69], "Al39": [5.78, 6.73, 4.04], "Al40": [5.72, 4.04, 9.25], "Al41": [9.47, 7.08, 7.56], "Al42": [1.74, 6.68, 5.58], "Al43": [10.71, 9.27, 6.23], "Al44": [2.51, 0.35, 1.35], "Al45": [9.08, 4.17, 2.27], "Al46": [4.35, 2.81, 2.24], "Al47": [9.7, 10.02, 3.06], "N48": [9.24, 5.75, 3.33], "N49": [5.91, 3.66, 1.81], "N50": [2.95, 3.99, 1.75], "N51": [4.0, 3.32, 9.25], "N52": [6.61, 4.83, 4.68], "N53": [4.24, -0.02, 9.52], "N54": [9.12, 3.63, 8.21], "N55": [8.16, 6.39, 8.83], "N56": [1.42, 10.25, 5.49], "N57": [4.75, 7.25, 8.58], "N58": [3.85, 3.96, 6.37], "N59": [9.0, 8.8, 7.11], "N60": [6.22, 5.45, 10.39], "N61": [1.72, 5.2, 4.48], "N62": [1.32, 0.25, -0.03], "N63": [2.1, 1.23, 8.31], "O64": [7.52, 2.08, 5.53], "O65": [9.13, 9.28, 9.92], "O66": [1.01, 9.34, 7.9], "O67": [10.09, 1.07, 3.94], "O68": [2.93, 7.86, 5.21], "O69": [4.04, 9.2, 6.99], "O70": [0.74, 9.66, 2.88], "O71": [10.42, 1.7, 6.7], "O72": [3.06, 9.29, 1.68], "O73": [5.86, 9.45, 1.0], "O74": [5.13, 6.57, 5.79], "O75": [7.7, 0.71, 8.09], "O76": [1.78, 1.45, 2.58], "O77": [8.43, 8.83, 2.4], "O78": [6.71, 9.99, 5.69], "O79": [4.35, 7.02, 0.79], "O80": [6.93, 2.8, 9.66], "O81": [8.91, 5.81, 6.4], "O82": [6.84, 1.05, 0.6], "O83": [5.02, 1.48, 6.99], "O84": [0.05, 3.76, 2.51], "O85": [1.3, 4.02, 7.21], "O86": [2.51, 6.42, 7.27], "O87": [9.2, 0.27, 1.57], "O88": [2.66, 5.43, 9.67], "O89": [10.09, 3.72, 5.17], "O90": [0.35, 7.38, 6.38], "O91": [10.68, 6.99, 8.93], "O92": [6.71, 6.59, 2.32], "O93": [8.23, 2.95, 3.2], "O94": [8.49, 3.98, 0.65], "O95": [4.47, 5.87, 3.07], "O96": [2.22, 2.11, 5.33], "O97": [6.73, 0.32, 3.23], "O98": [5.18, 8.48, 3.53], "O99": [2.46, 8.22, 9.53], "O100": [0.21, 8.56, 0.61], "O101": [9.58, 9.32, 4.72], "O102": [4.84, 2.6, 3.97], "O103": [6.29, 4.57, 7.62], "O104": [1.75, 6.79, 2.25], "O105": [9.85, 1.3, 9.79], "O106": [1.32, 3.09, -0.06], "O107": [6.67, 8.85, 8.88], "O108": [7.43, 7.43, 4.73], "O109": [4.07, 1.28, 1.29], "O110": [8.97, 6.67, 0.65], "O111": [4.11, 0.18, 4.8], "C112": [7.06, 2.81, 0.68]}}, "gap_in_hse06_ev": 4.52, "gap_in_r2scan_ev": 3.7, "levels": [{"charges": "+1/0", "above_valence_edge_in_hse06_ev": 3.94, "below_conduction_edge_in_hse06_ev": 0.58, "above_valence_edge_in_r2scan_ev": 3.19}, {"charges": "0/−1", "above_valence_edge_in_hse06_ev": 3.07, "below_conduction_edge_in_hse06_ev": 1.46, "above_valence_edge_in_r2scan_ev": 2.17}, {"charges": "+1/−1", "above_valence_edge_in_hse06_ev": 3.5, "below_conduction_edge_in_hse06_ev": 1.02, "above_valence_edge_in_r2scan_ev": 2.68}], "vertical_levels": [{"from_charge": "0", "to_charge": "+1", "above_valence_edge_in_hse06_ev": 1.78, "below_conduction_edge_in_hse06_ev": 2.74}], "u_by_charge_in_hse06_ev": {"0": -0.87}, "states_in_hse06": [{"charge": "+1", "unpaired_electrons": 0, "lowest_of_the_charges_tried_at_fermi_levels": "below 3.50 eV", "formation_energy_in_r2scan_ev": 4.14, "correction_included_in_hse06_ev": 0.1, "bonds_of_the_added_C": "N at 1.27, O at 1.34, O at 1.36 Å", "unpaired_electrons_tried_in_either_method": [0], "starts": {"HSE06": 1, "r²SCAN": 7}, "largest_force_ev_per_angstrom": 0.017, "relaxed_positions_of_atoms_that_moved_over_0.15_angstrom": {"Al11": [6.77, 3.03, 4.18], "Al15": [8.52, 2.13, 9.08], "Al21": [5.52, 5.79, 1.35], "Al31": [5.1, 0.29, 0.26], "Al38": [9.27, 2.22, 4.83], "N49": [5.87, 3.3, 1.22], "O71": [10.36, 1.77, 6.5], "O77": [8.34, 8.85, 2.54], "O80": [6.89, 2.83, 9.94], "O82": [6.63, 1.21, 0.5], "O94": [8.72, 4.19, 0.59], "O110": [8.86, 6.89, 0.65], "C112": [6.47, 2.54, 0.4]}}, {"charge": "0", "unpaired_electrons": 1, "carriers": "on or beside the defect", "formation_energy_in_r2scan_ev": 7.33, "bonds_of_the_added_C": "N at 1.39, O at 1.40, O at 1.44 Å", "atoms_with_most_spin": [{"atom": "C112", "spin": 0.63}, {"atom": "N49", "spin": 0.11, "from_the_added_atom_angstrom": 1.4, "bonds": "C at 1.39, Al at 1.83, Al at 2.12 Å"}], "other_minima": [{"uncorrected_energy_over_this_in_hse06_ev": 0.38, "unpaired_electrons": 1}, {"uncorrected_energy_over_this_in_hse06_ev": 1.42, "unpaired_electrons": 1, "carriers": "some trapped elsewhere in the film"}], "unpaired_electrons_tried_in_either_method": [1], "starts": {"HSE06": 3, "r²SCAN": 16}, "largest_force_ev_per_angstrom": 0.019, "relaxed_positions_of_atoms_that_moved_over_0.15_angstrom": {"Al11": [6.74, 3.03, 4.12], "Al15": [8.49, 2.18, 9.12], "Al38": [9.24, 2.24, 4.81], "Al40": [5.72, 4.07, 9.4], "N49": [5.85, 3.46, 1.31], "O71": [10.37, 1.78, 6.5], "O77": [8.29, 8.89, 2.53], "O80": [6.92, 2.82, 9.98], "O82": [6.6, 1.24, 0.65], "O94": [8.85, 4.27, 0.55], "O110": [8.82, 6.95, 0.64], "C112": [6.72, 2.64, 0.61]}}, {"charge": "−1", "unpaired_electrons": 0, "carriers": "on or beside the defect", "lowest_of_the_charges_tried_at_fermi_levels": "above 3.50 eV", "formation_energy_in_r2scan_ev": 9.5, "correction_included_in_hse06_ev": 0.27, "bonds_of_the_added_C": "N at 1.17, Al at 2.12 Å", "unpaired_electrons_tried_in_either_method": [0, 2], "starts": {"HSE06": 2, "r²SCAN": 22}, "largest_force_ev_per_angstrom": 0.017, "relaxed_positions_of_atoms_that_moved_over_0.15_angstrom": {"Al2": [4.61, 8.58, 1.84], "Al11": [6.83, 2.95, 4.06], "Al15": [8.32, 2.07, 9.21], "Al21": [5.46, 5.91, 1.33], "Al31": [5.39, 0.39, 0.15], "Al38": [9.35, 2.2, 4.91], "Al46": [4.19, 2.69, 2.33], "N49": [5.56, 3.75, 1.29], "N52": [6.63, 4.68, 4.72], "N54": [9.1, 3.49, 8.27], "O71": [10.39, 1.73, 6.52], "O79": [4.31, 7.2, 0.75], "O80": [6.74, 2.74, 9.44], "O82": [7.07, 0.76, 0.21], "O89": [10.26, 3.8, 5.28], "O93": [8.51, 2.95, 3.47], "O94": [8.57, 4.14, 0.69], "O97": [6.7, 0.5, 3.14], "O103": [6.24, 4.73, 7.68], "O110": [8.9, 6.82, 0.69], "C112": [6.37, 3.36, 2.03]}}]}